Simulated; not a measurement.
{"material": "Na(110) on Hf-ended SrHfO₃(101) (orthorhombic perovskite structure)", "family": "metal films on oxides and halides", "design": {"metal": "Na(110)", "substrate": "SrHfO3(101):Hf"}, "interface": "Na(110) on Hf-ended SrHfO₃(101) (orthorhombic perovskite structure)", "metal_structure": "bcc", "model": "A clean film on a clean face, at 0 K. It is strained to a common cell with at least six of its atoms to a layer, and never to a smaller one or a multiple of that, even where the two lattices match, so it usually meets the face at many different sites. The work of adhesion is the work to part them, or twice the metal's surface energy if that is less. The contact angle follows from it by the Young–Dupré equation.", "method": "r²SCAN+rVV10 with PAW at 450 eV, in the DFT code. The learned potential PET-MAD searched for the face's reconstruction and the film's placing, and DFT relaxed the lowest that it found, with the ceramic's lower half held and the film's outer layers rigid. There is no dipole correction. Each material's crystal and surface energy, and an insulator's band edges, were calculated once beforehand, and aren't among this design's timed runs.", "check_against_measurements": {"summary": "The work of adhesion was compared with published wetting, mostly read at second hand (Harding 1970, Ogino 1973, Li 1992, Gladkikh 2015, and others). Nearly all is of liquid drops, whose works were divided by 0.78, the median ratio of the liquids' measured tensions to the calculated surface energies. On 46 pairs, changes were 0.73 J/m² off, against 0.84 for predicting none, but changes of substrate alone were no better than predicting none, and Fe, Co and Ni on silica came out about 1 J/m² too low. So the least change is supported only for a change of metal. A single contact angle, fitted to all pairs, does better, at 0.60. Pairs that reacted in the laboratory were left out, though some are allowed here, such as Ti on MgO. The angle was not scored, and the height and the barrier are unchecked. Three pairs that were found later, on Y₂O₃ and BaTiO₃, were missed by 0.4 to 0.6 J/m², and leave those figures nearly as they are. Only 16 of the listed crystals were compared, so the rest are unchecked, as are films of Sb, Bi and compounds.", "properties": {"work of adhesion": {"bar": "missed, with an error in a change of 0.73 J/m² where at most 0.45 was allowed, and 73% of signs right where 80% were needed", "least_change_taken_as_resolved": "0.8 J/m²"}}, "failed": {"a work of adhesion's change between two substrates": "an error in a change of 0.68 J/m², against a bar of 0.45 and 0.60 for predicting no change"}}, "warnings": ["This face's ending names its highest atoms, or an ionic crystal's highest cation, which needn't make up its whole outer plane.", "To fit the cell, the film is strained by over 7% in one direction, far more than a thick film would hold. The work to part is that strained film's, while the metal's surface energy, which sets the contact angle and caps the work of adhesion, is the unstrained one.", "A barrier below about 1 eV may be no barrier at all, since r²SCAN's Fermi level stops near its own conduction edge, which lies up to 0.8 eV below HSE06's."], "caution": "Some of these results are doubtful; see the notes after them.", "work_of_adhesion_J_per_m2": 0.53, "work_to_part_J_per_m2": 0.82, "work_to_part_before_sides_relax_J_per_m2": 1.05, "work_to_part_by_PET_MAD_J_per_m2": 0.72, "given_back_as_sides_relax_J_per_m2": {"film": 0.12, "ceramic": 0.11}, "contact_angle_degrees": 0, "metal_surface_energy_J_per_m2": 0.26, "ceramic_surface_energy_mean_of_both_faces_J_per_m2": 1.5, "first_layer_above_highest_ceramic_atom_angstrom": 2.0, "first_layer_to_nearest_ceramic_atom": {"Na–O": {"least_angstrom": 2.38, "mean_angstrom": 2.89, "film_atoms": 11, "film_atoms_near_the_least": 8, "near_means_within_angstrom": 0.35}, "Na–Hf": {"least_angstrom": 3.29, "mean_angstrom": 3.49, "film_atoms": 11, "film_atoms_near_the_least": 8, "near_means_within_angstrom": 0.35}, "Na–Sr": {"least_angstrom": 3.65, "mean_angstrom": 4.52, "film_atoms": 11, "film_atoms_near_the_least": 7, "near_means_within_angstrom": 0.35}}, "in_the_top_angstrom_of_a_cell_of_the_bare_face": "8 O and 4 Hf", "area_angstrom2": 132.8, "film_principal_strains": [0.0616, -0.0924], "angle_as_laid_between_film_shortest_in_plane_bond_and_face_shortest_repeat_degrees": 11.3, "k_mesh": [2, 2, 1], "electron_barrier_with_HSE06_edges_eV": 0.96, "ceramic_HSE06_gap_on_its_mesh_eV": 5.88, "barrier_range_over_the_middle_atoms_eV": 0.21, "barrier_definition": "The bulk's HSE06 conduction edge, lined up on the electrostatic potential at the slab's middle atoms, less the slab's r²SCAN+rVV10 Fermi level. The range is the span of those atoms' line-ups. That span is between single sites of a thin, relaxed slab, and isn't the mean's error. In 173 test designs the innermost atoms alone moved the mean by at most about 0.25 eV.", "bulk_HSE06_and_r2SCAN_edges_seconds_on_16_CPUs": 79, "crystals": ["SrHfO₃ is indexed in Pnma, with a = 5.781 Å, b = 8.139 Å, c = 5.754 Å, as DFT relaxed it. It started from the Materials Project's entry mp-3378, which PET-MAD relaxed first."], "structure_relaxed_by_PET_MAD": {"cell_angstrom": [[8.156, -8.139, 0.0], [8.156, 8.139, 0.0], [0.0, 0.0, 33.067]], "elements": ["O", "O", "O", "O", "O", "O", "O", "O", "Hf", "Hf", "Hf", "Hf", "Hf", "Hf", "Hf", "Hf", "O", "O", "O", "O", "O", "O", "O", "O", "Sr", "Sr", "Sr", "Sr", "O", "O", "O", "O", "O", "O", "O", "O", "Sr", "Sr", "Sr", "Sr", "O", "O", "O", "O", "O", "O", "O", "O", "Hf", "Hf", "Hf", "Hf", "Hf", "Hf", "Hf", "Hf", "O", "O", "O", "O", "O", "O", "O", "O", "Sr", "Sr", "Sr", "Sr", "O", "O", "O", "O", "O", "O", "O", "O", "Sr", "Sr", "Sr", "Sr", "O", "O", "O", "O", "O", "O", "O", "O", "Hf", "Hf", "Hf", "Hf", "Hf", "Hf", "Hf", "Hf", "O", "O", "O", "O", "O", "O", "O", "O", "Sr", "Sr", "Sr", "Sr", "O", "O", "O", "O", "O", "O", "O", "O", "Sr", "Sr", "Sr", "Sr", "Na", "Na", "Na", "Na", "Na", "Na", "Na", "Na", "Na", "Na", "Na", "Na", "Na", "Na", "Na", "Na", "Na", "Na", "Na", "Na", "Na", "Na", "Na", "Na", "Na", "Na", "Na", "Na", "Na", "Na", "Na", "Na", "Na", "Na", "Na", "Na", "Na", "Na", "Na", "Na", "Na", "Na", "Na", "Na"], "positions_angstrom": [[10.312, -2.039, 16.126], [10.323, 6.112, 16.133], [4.109, 3.923, 16.086], [12.273, 3.888, 15.948], [4.11, 0.155, 16.071], [12.268, 0.18, 15.961], [6.35, 2.038, 15.946], [6.367, -6.102, 16.002], [10.248, -0.033, 15.674], [2.129, -0.046, 15.637], [14.288, 0.026, 15.666], [6.134, 0.008, 15.676], [6.119, 4.055, 15.67], [6.144, -4.08, 15.67], [10.279, -4.024, 15.636], [10.261, 4.108, 15.672], [5.974, 6.114, 15.528], [5.968, -2.04, 15.472], [8.185, -0.143, 15.464], [8.208, 7.988, 15.584], [8.212, -3.92, 15.544], [8.181, 4.233, 15.536], [10.104, -6.106, 15.557], [10.084, 2.041, 15.456], [4.078, 2.032, 13.717], [12.21, 2.037, 13.769], [8.128, 2.033, 13.792], [8.126, -6.1, 13.789], [10.508, -3.794, 13.71], [10.445, 4.392, 13.716], [10.467, -0.311, 13.715], [2.333, -0.284, 13.71], [5.87, 0.26, 13.712], [14.099, 0.29, 13.711], [5.871, 3.824, 13.716], [5.948, -4.375, 13.71], [8.269, -2.02, 13.66], [8.274, 6.096, 13.652], [12.389, -2.016, 13.537], [4.233, -2.046, 13.537], [6.37, 6.109, 12.025], [6.37, -2.038, 12.024], [8.207, -4.356, 11.92], [8.193, 3.797, 11.926], [8.205, -7.858, 11.925], [8.196, 0.277, 11.924], [2.391, 2.034, 11.899], [10.536, 2.037, 11.914], [14.338, -0.009, 11.588], [6.176, -0.017, 11.596], [10.224, 0.002, 11.603], [2.07, 0.0, 11.582], [10.228, -4.069, 11.584], [10.224, 4.068, 11.6], [6.175, 4.088, 11.59], [6.182, -4.061, 11.594], [9.909, -2.036, 11.46], [9.907, 6.107, 11.455], [12.28, -0.283, 11.463], [4.119, -0.287, 11.442], [12.278, -3.781, 11.44], [4.123, -3.788, 11.47], [5.926, 2.037, 11.381], [14.102, 2.034, 11.343], [8.139, 2.034, 9.743], [8.139, -6.105, 9.743], [4.013, 2.034, 9.701], [12.169, 2.034, 9.701], [6.409, 4.384, 9.592], [6.409, -3.755, 9.592], [14.565, -0.316, 9.592], [6.409, -0.316, 9.592], [1.866, 0.301, 9.585], [10.022, 0.301, 9.585], [10.022, -4.372, 9.586], [10.022, 3.768, 9.586], [12.403, -2.035, 9.549], [4.247, -2.035, 9.549], [8.297, -2.035, 9.475], [8.297, 6.104, 9.475], [10.555, -2.035, 7.832], [2.399, -2.035, 7.832], [4.136, 3.692, 7.738], [12.292, 3.692, 7.738], [4.136, 0.376, 7.739], [12.293, 0.376, 7.739], [6.572, 2.034, 7.79], [6.572, -6.105, 7.79], [10.256, 0.021, 7.498], [2.1, 0.021, 7.498], [10.256, -4.092, 7.498], [10.256, 4.048, 7.498], [14.327, -0.013, 7.513], [6.171, -0.013, 7.513], [6.171, 4.082, 7.513], [6.171, -4.058, 7.513], [13.905, -2.035, 7.35], [5.749, -2.035, 7.35], [8.219, -0.373, 7.348], [8.219, 7.766, 7.348], [8.219, -3.698, 7.348], [8.219, 4.441, 7.348], [9.945, -6.105, 7.154], [9.945, 2.034, 7.154], [4.154, 2.034, 5.717], [12.31, 2.034, 5.717], [7.92, 2.034, 5.688], [7.92, -6.105, 5.688], [10.437, -3.724, 5.5], [10.437, 4.416, 5.5], [10.438, -0.348, 5.5], [2.281, -0.348, 5.5], [6.045, 0.331, 5.519], [14.201, 0.331, 5.519], [6.045, 3.737, 5.519], [6.045, -4.402, 5.519], [8.526, -2.035, 5.574], [8.526, 6.104, 5.574], [12.217, -2.036, 5.59], [4.061, -2.036, 5.59], [18.492, -4.065, 19.622], [18.363, -7.935, 19.618], [16.394, -2.01, 17.368], [16.366, -6.055, 17.438], [14.505, -8.163, 19.57], [12.301, -2.038, 17.431], [12.301, -6.092, 17.566], [12.303, -10.142, 17.454], [8.332, -2.109, 17.533], [16.407, 1.997, 17.471], [20.53, -6.101, 17.485], [20.606, -2.383, 21.822], [20.287, -6.388, 21.836], [17.42, -1.012, 21.427], [16.615, -5.583, 21.844], [16.369, -9.556, 21.862], [14.388, -0.061, 19.89], [14.493, -3.835, 19.847], [12.581, -6.593, 21.74], [11.684, -2.448, 21.561], [9.323, -5.306, 21.176], [6.299, -4.097, 19.786], [18.711, -3.878, 24.591], [17.969, -7.577, 24.591], [15.745, -2.398, 24.591], [15.003, -6.097, 24.591], [14.262, -9.797, 24.591], [12.779, -0.918, 24.591], [12.037, -4.617, 24.591], [11.296, -8.317, 24.591], [9.071, -3.138, 24.591], [16.486, 1.302, 24.591], [21.677, -5.357, 24.591], [20.564, -2.768, 27.567], [19.823, -6.467, 27.567], [17.598, -1.288, 27.567], [16.857, -4.987, 27.567], [16.116, -8.687, 27.567], [14.632, 0.192, 27.567], [13.891, -3.508, 27.567], [13.15, -7.207, 27.567], [10.925, -2.028, 27.567], [10.184, -5.727, 27.567], [7.218, -4.248, 27.567]]}, "structure_relaxed_by_DFT": {"cell_angstrom": [[8.156, -8.139, 0.0], [8.156, 8.139, 0.0], [0.0, 0.0, 33.067]], "elements": ["O", "O", "O", "O", "O", "O", "O", "O", "Hf", "Hf", "Hf", "Hf", "Hf", "Hf", "Hf", "Hf", "O", "O", "O", "O", "O", "O", "O", "O", "Sr", "Sr", "Sr", "Sr", "O", "O", "O", "O", "O", "O", "O", "O", "Sr", "Sr", "Sr", "Sr", "O", "O", "O", "O", "O", "O", "O", "O", "Hf", "Hf", "Hf", "Hf", "Hf", "Hf", "Hf", "Hf", "O", "O", "O", "O", "O", "O", "O", "O", "Sr", "Sr", "Sr", "Sr", "O", "O", "O", "O", "O", "O", "O", "O", "Sr", "Sr", "Sr", "Sr", "O", "O", "O", "O", "O", "O", "O", "O", "Hf", "Hf", "Hf", "Hf", "Hf", "Hf", "Hf", "Hf", "O", "O", "O", "O", "O", "O", "O", "O", "Sr", "Sr", "Sr", "Sr", "O", "O", "O", "O", "O", "O", "O", "O", "Sr", "Sr", "Sr", "Sr", "Na", "Na", "Na", "Na", "Na", "Na", "Na", "Na", "Na", "Na", "Na", "Na", "Na", "Na", "Na", "Na", "Na", "Na", "Na", "Na", "Na", "Na", "Na", "Na", "Na", "Na", "Na", "Na", "Na", "Na", "Na", "Na", "Na", "Na", "Na", "Na", "Na", "Na", "Na", "Na", "Na", "Na", "Na", "Na"], "positions_angstrom": [[10.277, -2.045, 16.078], [10.318, 6.107, 16.06], [4.11, 3.908, 15.968], [12.28, 3.899, 15.889], [4.12, 0.169, 15.97], [12.266, 0.158, 15.883], [6.366, 2.037, 15.893], [6.367, -6.108, 15.902], [10.225, -0.022, 15.658], [2.118, -0.035, 15.622], [14.3, -0.006, 15.651], [6.169, -0.009, 15.66], [6.145, 4.069, 15.653], [6.164, -4.06, 15.651], [10.252, -4.041, 15.622], [10.254, 4.084, 15.655], [6.008, 6.102, 15.35], [6.005, -2.035, 15.337], [8.193, -0.11, 15.313], [8.208, 7.991, 15.459], [8.205, -3.948, 15.366], [8.196, 4.208, 15.41], [10.108, -6.109, 15.417], [10.116, 2.034, 15.34], [4.074, 2.034, 13.793], [12.222, 2.028, 13.798], [8.098, 2.037, 13.786], [8.089, -6.108, 13.794], [10.52, -3.758, 13.681], [10.475, 4.405, 13.681], [10.492, -0.341, 13.679], [2.345, -0.313, 13.682], [5.861, 0.29, 13.672], [14.082, 0.301, 13.673], [5.881, 3.78, 13.676], [5.906, -4.377, 13.67], [8.285, -2.031, 13.652], [8.282, 6.096, 13.661], [12.395, -2.019, 13.54], [4.241, -2.05, 13.54], [6.396, 6.105, 11.993], [6.394, -2.037, 11.99], [8.213, -4.375, 11.891], [8.204, 3.773, 11.887], [8.213, -7.837, 11.888], [8.204, 0.299, 11.888], [2.432, 2.033, 11.88], [10.578, 2.034, 11.882], [14.339, -0.006, 11.604], [6.175, -0.007, 11.611], [10.236, -0.002, 11.618], [2.084, -0.001, 11.599], [10.24, -4.071, 11.602], [10.237, 4.07, 11.614], [6.176, 4.077, 11.605], [6.181, -4.067, 11.608], [9.911, -2.039, 11.405], [9.91, 6.107, 11.407], [12.289, -0.293, 11.408], [4.126, -0.299, 11.391], [12.285, -3.773, 11.392], [4.13, -3.776, 11.406], [5.94, 2.035, 11.306], [14.104, 2.033, 11.296], [8.139, 2.034, 9.743], [8.139, -6.105, 9.743], [4.013, 2.034, 9.701], [12.169, 2.034, 9.701], [6.409, 4.384, 9.592], [6.409, -3.755, 9.592], [14.565, -0.316, 9.592], [6.409, -0.316, 9.592], [1.866, 0.301, 9.585], [10.022, 0.301, 9.585], [10.022, -4.372, 9.586], [10.022, 3.768, 9.586], [12.403, -2.035, 9.549], [4.247, -2.035, 9.549], [8.297, -2.035, 9.475], [8.297, 6.104, 9.475], [10.555, -2.035, 7.832], [2.399, -2.035, 7.832], [4.136, 3.692, 7.738], [12.292, 3.692, 7.738], [4.136, 0.376, 7.739], [12.293, 0.376, 7.739], [6.572, 2.034, 7.79], [6.572, -6.105, 7.79], [10.256, 0.021, 7.498], [2.1, 0.021, 7.498], [10.256, -4.092, 7.498], [10.256, 4.048, 7.498], [14.327, -0.013, 7.513], [6.171, -0.013, 7.513], [6.171, 4.082, 7.513], [6.171, -4.058, 7.513], [13.905, -2.035, 7.35], [5.749, -2.035, 7.35], [8.219, -0.373, 7.348], [8.219, 7.766, 7.348], [8.219, -3.698, 7.348], [8.219, 4.441, 7.348], [9.945, -6.105, 7.154], [9.945, 2.034, 7.154], [4.154, 2.034, 5.717], [12.31, 2.034, 5.717], [7.92, 2.034, 5.688], [7.92, -6.105, 5.688], [10.437, -3.724, 5.5], [10.437, 4.416, 5.5], [10.438, -0.348, 5.5], [2.281, -0.348, 5.5], [6.045, 0.331, 5.519], [14.201, 0.331, 5.519], [6.045, 3.737, 5.519], [6.045, -4.402, 5.519], [8.526, -2.035, 5.574], [8.526, 6.104, 5.574], [12.217, -2.036, 5.59], [4.061, -2.036, 5.59], [18.495, -4.094, 19.609], [18.377, -7.899, 19.546], [16.486, -1.986, 17.457], [16.259, -6.032, 17.548], [14.475, -8.287, 19.52], [12.24, -2.066, 17.439], [12.344, -6.076, 17.564], [12.256, -10.132, 17.437], [8.465, -2.18, 17.726], [16.307, 1.957, 17.528], [20.585, -6.109, 17.439], [20.605, -2.306, 21.795], [20.303, -6.366, 21.81], [17.511, -0.787, 21.11], [16.52, -5.744, 21.747], [16.393, -9.643, 21.798], [14.332, -0.077, 19.835], [14.531, -3.767, 19.8], [12.581, -6.535, 21.624], [11.73, -2.462, 21.469], [9.416, -5.157, 20.785], [6.242, -4.111, 19.749], [18.718, -3.886, 24.603], [17.976, -7.585, 24.603], [15.752, -2.406, 24.603], [15.01, -6.105, 24.603], [14.269, -9.805, 24.603], [12.786, -0.926, 24.603], [12.044, -4.625, 24.603], [11.303, -8.325, 24.603], [9.078, -3.146, 24.603], [16.493, 1.294, 24.603], [21.684, -5.365, 24.603], [20.572, -2.776, 27.58], [19.83, -6.475, 27.58], [17.606, -1.296, 27.58], [16.864, -4.995, 27.58], [16.123, -8.695, 27.58], [14.64, 0.184, 27.58], [13.898, -3.516, 27.58], [13.157, -7.215, 27.58], [10.932, -2.036, 27.58], [10.191, -5.735, 27.58], [7.225, -4.256, 27.58]]}, "work_of_adhesion_is_capped": "The calculated work to part is larger than the metal's own work of cohesion, so the work of adhesion is the latter. The work to part is the interface's, and a margin of under about 0.1 J/m² doesn't settle which would break first.", "notes_on_the_results": {"warnings": ["The first layer's atoms have moved sideways against one another by 1.2 Å in rms, so that layer has turned or rearranged under the rest of the film, and the results are for that structure. In PET-MAD this placing takes 0.72 J/m² to part, against a median of 0.71 for all 16.", "In every placing that PET-MAD tried, some atom left its layer, so this interface is not abrupt."]}, "run_times": ["search of a film's placings with PET-MAD (164 atoms): 329 s on 16 vCPUs (AMD EPYC).", "r²SCAN+rVV10 relaxation of a slab, 5 runs (44 to 164 atoms): 33 to 638 s each on 16 vCPUs (AMD EPYC).", "r²SCAN+rVV10 levels of a slab (164 atoms): 121 s on 16 vCPUs (AMD EPYC)."]}